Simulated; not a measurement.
{"formula": "Na2Cd(PO4)F", "space_group": "Pnma", "property": "effective masses", "method": {"name": "r²SCAN without spin–orbit coupling or phonons, as the bare bands' conductivity masses, averaged over each edge's carriers at 300 K", "program": "The DFT code and BoltzTraP2 26.3.1", "known_error": "In our tests against HSE06 with spin–orbit coupling, r²SCAN's mean masses were 8% off for the electrons of 12 semiconductors and 13% off for the holes of nine, which were mostly too light."}, "notes": ["A carrier's mass is the harmonic mean over directions.", "The distance to the next band is the least at one k-point, among the states within 0.1 eV of the edge.", "Coordinates of k are in the reciprocal axes of the conventional cell.", "The remaining notes are on the crystal's structure and ground state.", "The gap in r²SCAN is typically 20 to 30% too narrow, by our tests."], "values": {"electron_mass_mₑ": 0.49, "electron_masses_by_direction_mₑ": {"along b": 0.44, "along a": 0.49, "along c": 0.54}, "electron_density_of_states_mass_mₑ": 0.49, "effective_density_of_conduction_states_at_300_K_per_cm3": 8.5e+18, "conduction_bottom_at": "Γ", "distance_to_the_next_conduction_band_eV": 0.79, "hole_mass_mₑ": 2.2, "hole_masses_by_direction_mₑ": {"along b": 0.9, "along a": 4.6, "along c": 46}, "hole_density_of_states_mass_mₑ": 5.2, "effective_density_of_valence_states_at_300_K_per_cm3": 3e+20, "valence_top_at": "zone-boundary point k = (0, 0.5, 0.5)", "distance_to_the_next_valence_band_eV": 0.0}, "structure": {"cell": {"a": 5.359, "b": 6.852, "c": 12.262}, "sites": [["Na", "8d", 0.2398, 0.009, 0.1744], ["Cd", "4c", 0.2716, 0.25, 0.4085], ["P", "4c", 0.2862, 0.25, 0.9228], ["O", "4c", 0.0769, 0.25, 0.5702], ["O", "4c", 0.1795, 0.25, 0.0394], ["O", "8d", 0.1986, 0.0682, 0.8593], ["F", "4c", 0.0042, 0.25, 0.265]], "relaxed_in": "r²SCAN", "starting_structure": "a calculated one from the Materials Cloud three-dimensional crystals database, as copied in the data set Massive Atomic Diversity"}, "ground_state": {"method": "r²SCAN", "program": "dft", "energy_above_hull_meV_per_atom": 0, "magnetic_order": "none"}, "notes_on_the_results": {"notes": ["Two bands meet at the valence top, to within 5 meV."]}, "run_times": {"this_property": ["r²SCAN single point with band energies, 6 runs (36 atoms, 24 k-points): from 13 s (bands at 30 k-points) to 53 s (bands at 245 k-points) on 16 vCPUs (AMD EPYC), summing to 3.6 min.", "BoltzTraP2, band interpolation and Boltzmann transport (36 atoms, 10 bands, 402 irreducible k-points): 12 s on 4 vCPUs (Intel Xeon).", "Together these used 58 vCPU-minutes."]}}